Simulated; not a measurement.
{"material": "amorphous SiO₂/largely crystalline HfO₂ with an oxide layer of 75% W and 25% Sr", "family": "dipole layers between amorphous silica and largely crystalline hafnia", "design": {"dopant": "W", "codopant": "Sr", "share": 25}, "added_cations_1e14_per_cm2": {"Sr": 1.81, "W": 5.44}, "method": "Learned potentials made this structure. NEP89 quenched the two films, and PET-MAD relaxed them, and then, with every mass set to 25 u, melted the middle of the stack at 5000 K, held it at 3200 K for 4.5 ps, cooled it to 1400 K in 9 ps and then to 100 K, and relaxed it. r²SCAN at 500 eV (PAW, Γ point, dipole correction) then relaxed it for up to 12 steps, towards 0.12 eV/Å. Atoms tagged 0 stayed where the potentials put them, and those tagged 2 moved as one body. The undoped stacks' and crystalline oxides' values were calculated beforehand in the DFT code, with the same PAW files. A threshold shift is the vacuum step of a blank, which is the same stack with a layer of HfO₂, less this stack's.", "check_against_measurements": "This method missed its check: for six elements, differences between mean shifts were 0.32 V off, where 0.25 was allowed and predicting no change gives 0.44. That supports a large change's direction, and not its size. The other quantities are unchecked. Measured with Sr alone, in other stacks: the most negative of five caps of unknown dose (Kirsch et al., Applied Physics Letters, 2008), whose shifts were 0.25 to 0.6 V in size (Sivasubramani et al., VLSI Symposium 2007). No measured shift was compared for W.", "limits": "There is no silicon channel, gate metal or fixed charge, and the layer was put at the interface by hand. The potentials have no explicit long-range electrostatics. PET-MAD's energies favour large dipoles more than r²SCAN's do, so it probably exaggerates differences between layers. The slab's free faces can set its gap. The melt's height is fixed by an assumed volume for each oxide, which the added thickness mostly repeats.", "note": "This is one small glass. Its step scatters from glass to glass by 0.6 to 1.2 V, depending on the layer, so only the mean of many is a prediction. A state's shares are as the DFT code divides it among the atoms, and another division would give other shares.", "zero_of_the_shifts": "The blank only adds HfO₂ to HfO₂, which should shift nothing, yet its vacuum step lies 0.26 ± 0.05 V from that of the stack with no layer, for an unknown cause. So the zero of these shifts is unsure by about that much, and those from the blank were mostly more negative than the measured ones.", "threshold_shift_of_all_cells_V": {"mean": -0.501, "standard_error": 0.077, "cells": 128, "mean_from_the_stack_with_no_layer": -0.236}, "r2SCAN": {"vacuum_step_hafnia_less_silica_eV": -1.523, "slab_gap_eV": 2.303, "highest_filled_state_shares": {"Si": 0.04, "O": 0.94, "Hf": 0.0, "W": 0.0, "Sr": 0.02}, "lowest_empty_state_shares": {"Si": 0.0, "O": 0.39, "Hf": 0.04, "W": 0.58, "Sr": 0.0}, "threshold_shift_V": -0.26, "largest_force_left_eV_per_angstrom": 0.086, "dopants": {"Sr": {"effective_coordination_number": 5.78, "oxygen_bond_angstrom": 2.573, "share_of_its_oxygens_on_Si": 0.09, "share_of_its_oxygens_on_Hf": 0.36}, "W": {"effective_coordination_number": 4.47, "oxygen_bond_angstrom": 1.837, "share_of_its_oxygens_on_Si": 0.04, "share_of_its_oxygens_on_Hf": 0.62}}, "Si_O_Si_bridges": 47, "oxygens_on_one_Si": 2, "O_O_bonds": 0}, "structure_from_the_learned_potentials": {"cell_angstrom": [10.5, 10.5, 31.0], "elements": "Si Si Si O O Si O Si O O O O O Si O Si O Si O O O Si O O Si O O O O O Si Si Si O Si Si O Si O O O O Si O Si O O O O O Si Si O O O Si Si O O O Si O O Si O O O O O O O O O O Hf O Hf Hf Hf O O Hf O O O O O O Hf Hf O Hf Hf O O Hf Hf O O Hf Hf Hf O O O Hf O Hf O Hf Hf O O O O O Hf O O Hf O O O O O O O O O O Hf O O O O O Hf O O Hf O O O Hf O W Sr O O O O O O O W O O W O O W O O O W O W O O O Sr O", "tags": "0111111110000101010111011111001000110011111001111100000000010000100101112111222211211221122121221212212121112212111211221111212112112221212222211111111111111111111111111111", "positions_angstrom": [[6.223, 4.49, 6.862], [6.321, 4.375, 9.965], [8.494, 2.481, 10.763], [4.417, 3.424, 13.047], [8.937, 7.374, 13.435], [1.418, 5.689, 11.002], [0.958, 5.038, 9.589], [10.464, 7.342, 12.842], [0.204, 5.921, 12.047], [4.187, 0.811, 6.212], [7.568, 8.087, 6.314], [6.368, 3.982, 8.39], [7.666, 4.291, 6.114], [4.909, 7.526, 12.479], [9.73, 7.758, 7.795], [4.735, 1.947, 13.624], [4.166, 2.169, 8.406], [7.396, 0.586, 12.474], [9.373, 4.705, 8.049], [8.609, 1.637, 12.154], [3.532, 0.9, 13.16], [3.582, 10.322, 11.926], [4.89, 8.663, 6.667], [9.938, 5.131, 15.36], [7.709, 8.205, 12.842], [7.128, 5.758, 10.112], [7.692, 8.001, 11.222], [6.926, 0.025, 11.034], [3.679, 10.112, 8.505], [10.27, 10.38, 7.522], [7.504, 0.175, 9.532], [9.988, 9.17, 8.536], [6.169, 7.696, 7.122], [6.127, 0.39, 8.687], [6.654, 7.286, 10.218], [4.033, 4.668, 12.071], [9.416, 6.224, 5.765], [9.2, 7.764, 6.26], [9.752, 3.411, 10.449], [2.482, 4.653, 11.656], [4.126, 8.95, 12.639], [10.487, 8.468, 11.591], [1.327, 8.634, 10.696], [8.571, 9.499, 9.213], [10.389, 3.931, 9.061], [5.197, 7.436, 10.894], [8.401, 1.516, 9.463], [7.096, 3.276, 10.855], [2.085, 7.18, 10.707], [7.853, 9.776, 13.294], [9.216, 4.729, 6.419], [3.746, 9.859, 6.885], [6.428, 7.874, 8.746], [5.076, 3.48, 6.257], [2.205, 9.547, 6.345], [0.645, 10.102, 6.189], [0.906, 2.618, 6.52], [0.977, 9.071, 9.156], [0.717, 1.18, 5.717], [4.874, 4.525, 10.677], [3.995, 2.358, 6.786], [5.842, 6.102, 6.824], [2.51, 2.918, 6.394], [4.596, 0.791, 9.168], [4.357, 0.67, 10.761], [0.59, 2.769, 8.14], [10.373, 3.712, 5.843], [2.152, 9.882, 11.346], [10.183, 8.895, 5.494], [6.265, 7.661, 13.378], [6.167, 1.367, 13.154], [4.261, 6.091, 12.864], [9.718, 4.641, 23.684], [9.183, 8.431, 19.421], [8.023, 4.626, 20.105], [2.097, 6.236, 19.547], [0.969, 0.506, 23.977], [6.218, 8.414, 25.074], [2.714, 3.168, 25.076], [6.218, 9.888, 23.685], [7.869, 3.26, 21.591], [9.672, 2.081, 21.456], [6.218, 1.916, 23.491], [7.918, 0.754, 21.878], [4.462, 0.765, 21.851], [4.466, 1.871, 25.449], [0.968, 1.876, 25.449], [4.4, 3.271, 21.468], [6.072, 2.267, 21.393], [9.718, 3.17, 25.076], [2.719, 9.891, 23.69], [9.712, 7.429, 21.417], [6.215, 3.166, 25.076], [2.79, 0.663, 19.904], [0.968, 7.124, 25.45], [9.721, 8.418, 25.078], [4.548, 10.03, 20.171], [2.718, 1.918, 23.491], [9.66, 0.476, 20.202], [4.468, 0.504, 23.976], [4.466, 5.752, 23.969], [7.823, 10.058, 20.175], [6.221, 7.164, 23.487], [4.509, 6.098, 21.744], [7.964, 1.871, 25.447], [1.004, 10.24, 19.997], [4.46, 8.582, 21.62], [2.757, 2.187, 21.386], [7.969, 7.121, 25.443], [0.967, 5.757, 23.973], [6.22, 7.344, 21.329], [0.964, 4.318, 25.503], [0.948, 3.281, 21.716], [4.753, 5.868, 18.773], [0.53, 1.294, 18.306], [4.466, 4.312, 25.497], [0.872, 4.615, 20.2], [1.052, 6.018, 21.847], [9.724, 1.92, 23.492], [2.719, 8.416, 25.076], [9.675, 3.415, 19.869], [2.885, 7.499, 16.814], [2.557, 0.923, 16.651], [6.206, 0.818, 19.974], [7.966, 4.314, 25.498], [6.105, 4.738, 16.738], [9.72, 9.891, 23.689], [6.188, 8.744, 19.776], [9.757, 5.981, 20.008], [6.217, 4.638, 23.684], [2.885, 7.226, 21.335], [7.98, 8.544, 21.621], [4.469, 7.119, 25.443], [2.717, 7.168, 23.489], [9.729, 7.17, 23.49], [1.019, 0.768, 21.831], [7.967, 5.753, 23.972], [7.92, 7.744, 16.975], [2.715, 4.64, 23.688], [7.968, 0.502, 23.976], [4.47, 9.561, 25.501], [7.966, 9.563, 25.502], [0.97, 9.566, 25.506], [2.221, 2.842, 17.656], [8.705, 5.062, 17.881], [9.942, 4.11, 16.71], [5.436, 7.79, 17.358], [3.13, 8.421, 19.505], [0.644, 2.739, 16.206], [4.817, 1.957, 15.25], [3.375, 4.34, 17.102], [10.145, 0.062, 15.8], [4.445, 2.299, 17.868], [4.419, 9.808, 15.555], [5.052, 4.299, 18.009], [0.151, 7.008, 17.705], [6.31, 3.698, 19.441], [8.79, 7.011, 18.278], [7.302, 6.521, 19.381], [0.791, 4.45, 17.97], [9.654, 1.06, 17.13], [7.854, 5.946, 21.794], [8.39, 0.168, 18.0], [0.914, 8.518, 21.076], [4.324, 0.72, 16.637], [8.694, 2.626, 16.697], [1.877, 7.599, 18.23], [1.176, 9.272, 18.14], [2.342, 3.281, 19.613], [1.051, 7.708, 13.912], [1.85, 9.435, 15.083], [4.804, 10.147, 18.041]]}, "structure_after_r2SCAN": {"cell_angstrom": [10.5, 10.5, 31.0], "elements": "Si Si Si O O Si O Si O O O O O Si O Si O Si O O O Si O O Si O O O O O Si Si Si O Si Si O Si O O O O Si O Si O O O O O Si Si O O O Si Si O O O Si O O Si O O O O O O O O O O Hf O Hf Hf Hf O O Hf O O O O O O Hf Hf O Hf Hf O O Hf Hf O O Hf Hf Hf O O O Hf O Hf O Hf Hf O O O O O Hf O O Hf O O O O O O O O O O Hf O O O O O Hf O O Hf O O O Hf O W Sr O O O O O O O W O O W O O W O O O W O W O O O Sr O", "tags": "0111111110000101010111011111001000110011111001111100000000010000100101112111222211211221122121221212212121112212111211221111212112112221212222211111111111111111111111111111", "positions_angstrom": [[6.223, 4.49, 6.862], [6.356, 4.394, 9.958], [8.502, 2.482, 10.763], [4.476, 3.438, 13.008], [8.978, 7.376, 13.418], [1.453, 5.687, 10.983], [0.971, 5.028, 9.585], [10.503, 7.344, 12.83], [0.254, 5.92, 12.047], [4.187, 0.811, 6.212], [7.568, 8.087, 6.314], [6.368, 3.982, 8.39], [7.666, 4.291, 6.114], [4.959, 7.536, 12.476], [9.73, 7.758, 7.795], [4.755, 1.966, 13.601], [4.166, 2.169, 8.406], [7.416, 0.586, 12.474], [9.373, 4.705, 8.049], [8.62, 1.644, 12.157], [3.547, 0.938, 13.133], [3.614, 10.329, 11.927], [4.89, 8.663, 6.667], [9.712, 5.295, 15.271], [7.752, 8.207, 12.826], [7.191, 5.762, 10.087], [7.734, 8.004, 11.21], [6.937, 0.032, 11.036], [3.679, 10.112, 8.505], [10.27, 10.38, 7.522], [7.506, 0.179, 9.527], [9.988, 9.17, 8.536], [6.169, 7.696, 7.122], [6.127, 0.39, 8.687], [6.699, 7.284, 10.207], [4.076, 4.698, 12.058], [9.416, 6.224, 5.765], [9.2, 7.764, 6.26], [9.764, 3.407, 10.453], [2.527, 4.669, 11.643], [4.22, 8.982, 12.618], [10.519, 8.459, 11.573], [1.359, 8.628, 10.682], [8.571, 9.499, 9.213], [10.389, 3.931, 9.061], [5.25, 7.418, 10.898], [8.402, 1.52, 9.465], [7.107, 3.283, 10.85], [2.117, 7.175, 10.681], [7.901, 9.776, 13.278], [9.216, 4.729, 6.419], [3.746, 9.859, 6.885], [6.428, 7.874, 8.746], [5.076, 3.48, 6.257], [2.205, 9.547, 6.345], [0.645, 10.102, 6.189], [0.906, 2.618, 6.52], [0.977, 9.071, 9.156], [0.717, 1.18, 5.717], [4.912, 4.577, 10.665], [3.995, 2.358, 6.786], [5.842, 6.102, 6.824], [2.51, 2.918, 6.394], [4.596, 0.791, 9.168], [4.372, 0.684, 10.759], [0.59, 2.769, 8.14], [10.373, 3.712, 5.843], [2.192, 9.858, 11.35], [10.183, 8.895, 5.494], [6.316, 7.66, 13.373], [6.185, 1.34, 13.19], [4.295, 6.109, 12.874], [9.321, 4.905, 23.633], [8.813, 8.697, 19.349], [7.626, 4.879, 20.028], [1.714, 6.467, 19.525], [0.572, 0.77, 23.926], [5.821, 8.678, 25.023], [2.317, 3.432, 25.025], [5.821, 10.152, 23.633], [7.479, 3.533, 21.534], [9.277, 2.352, 21.408], [5.82, 2.18, 23.44], [7.505, 1.026, 21.827], [4.07, 1.024, 21.8], [4.069, 2.135, 25.398], [0.571, 2.14, 25.398], [4.021, 3.526, 21.421], [5.692, 2.519, 21.344], [9.32, 3.434, 25.025], [2.322, 10.155, 23.639], [9.344, 7.674, 21.361], [5.818, 3.43, 25.024], [2.411, 0.903, 19.843], [0.571, 7.388, 25.398], [9.324, 8.683, 25.027], [4.165, 10.278, 20.122], [2.321, 2.182, 23.44], [9.273, 0.728, 20.2], [4.07, 0.768, 23.924], [4.068, 6.016, 23.918], [7.44, 10.327, 20.113], [5.824, 7.428, 23.436], [4.12, 6.358, 21.7], [7.566, 2.135, 25.396], [0.609, 10.51, 19.937], [4.075, 8.847, 21.59], [2.38, 2.435, 21.338], [7.572, 7.385, 25.392], [0.57, 6.021, 23.922], [5.84, 7.614, 21.293], [0.567, 4.582, 25.451], [0.55, 3.537, 21.665], [4.337, 6.084, 18.763], [0.197, 1.49, 18.305], [4.069, 4.576, 25.446], [0.481, 4.855, 20.141], [0.632, 6.276, 21.799], [9.327, 2.184, 23.441], [2.321, 8.68, 25.025], [9.278, 3.67, 19.807], [2.532, 7.691, 16.783], [2.245, 1.185, 16.517], [5.819, 1.071, 19.923], [7.569, 4.578, 25.447], [5.683, 5.078, 16.681], [9.323, 10.155, 23.638], [5.81, 8.997, 19.746], [9.366, 6.234, 19.933], [5.82, 4.902, 23.633], [2.506, 7.481, 21.29], [7.613, 8.803, 21.557], [4.072, 7.383, 25.392], [2.319, 7.432, 23.438], [9.331, 7.434, 23.439], [0.65, 1.023, 21.776], [7.569, 6.017, 23.92], [7.576, 8.027, 16.903], [2.318, 4.904, 23.636], [7.57, 0.766, 23.925], [4.073, 9.825, 25.45], [7.569, 9.827, 25.45], [0.573, 9.83, 25.455], [1.868, 3.024, 17.632], [8.349, 5.329, 17.767], [9.576, 4.344, 16.662], [5.076, 7.977, 17.319], [2.804, 8.623, 19.458], [0.24, 2.872, 16.234], [4.783, 2.031, 15.237], [2.984, 4.556, 17.045], [9.806, 0.246, 15.784], [4.052, 2.515, 17.826], [4.031, 9.954, 15.561], [4.649, 4.552, 17.943], [-0.203, 7.248, 17.642], [5.938, 3.943, 19.351], [8.437, 7.283, 18.208], [6.931, 6.781, 19.269], [0.43, 4.659, 17.915], [9.348, 1.33, 17.061], [7.457, 6.207, 21.724], [8.08, 0.484, 17.983], [0.535, 8.759, 20.987], [4.014, 0.918, 16.578], [8.326, 2.868, 16.6], [1.526, 7.812, 18.197], [0.872, 9.496, 18.099], [1.971, 3.526, 19.578], [1.082, 7.754, 13.89], [1.498, 9.606, 15.096], [4.477, 10.38, 18.003]]}, "run_times": ["melt and quench of 2 cells with the learned potential PET-MAD, 64 runs (172 atoms): 2,326 to 5,954 s each on 4 vCPUs (AMD EPYC, Intel Xeon).", "r²SCAN relaxation, 128 runs (172 atoms): 147 to 1,812 s each on 16 vCPUs (AMD EPYC, Intel Xeon).", "HSE06 single point, 4 runs (172 atoms): 486 to 867 s each on 16 vCPUs (AMD EPYC, Intel Xeon)."]}